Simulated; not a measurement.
{"formula": "SrGaS3", "space_group": "P-1", "property": "electric field gradients and quadrupole couplings", "method": {"name": "r²SCAN", "program": "dft", "known_error": "In our tests on 74 crystals, 83 quadrupole couplings of various elements lay typically 10% from the measured ones, and within 25% four times in five, though small ones can be far off."}, "notes": ["The gradients are for atoms at rest. Vzz is the tensor's principal value of largest size. A coupling is the size of eQVzz/h, for the isotope's tabulated quadrupole moment Q (Stone, IAEA, INDC(NDS)-0833, 2021). A site's number counts its element's sites in the structure's order.", "The remaining notes are on the crystal's structure and ground state.", "The gap in r²SCAN is typically 20 to 30% too narrow, by our tests."], "structure": {"cell": {"a": 4.59, "b": 7.247, "c": 7.345, "alpha": 81.73, "beta": 84.58, "gamma": 85.36}, "sites": [["Sr", "2i", 0.2412, 0.3371, 0.3013], ["Ga", "2i", 0.0532, 0.1333, 0.8158], ["S", "2i", 0.1812, 0.9199, 0.4417], ["S", "2i", 0.2345, 0.8357, 0.9166], ["S", "2i", 0.288, 0.386, 0.7034]], "relaxed_in": "r²SCAN", "starting_structure": "a calculated one from the Alexandria database"}, "values": {"sites": {"Sr": {"Vzz_1e21_V_per_m2": 3.76, "asymmetry": 0.56, "isotope": "87Sr", "quadrupole_coupling_size_MHz": 27.7, "highest_NQR_line_MHz": 4.5}, "Ga": {"Vzz_1e21_V_per_m2": -6.87, "asymmetry": 0.68, "Vzz_axis": "at 12° to its shortest bond (to S)", "isotope": "69Ga", "quadrupole_coupling_size_MHz": 28.4, "highest_NQR_line_MHz": 15.3}, "S1": {"Vzz_1e21_V_per_m2": 24.5, "asymmetry": 0.5, "isotope": "33S", "quadrupole_coupling_size_MHz": 41.0, "highest_NQR_line_MHz": 21.4}, "S2": {"Vzz_1e21_V_per_m2": -9.44, "asymmetry": 0.65, "isotope": "33S", "quadrupole_coupling_size_MHz": 15.8, "highest_NQR_line_MHz": 8.46}, "S3": {"Vzz_1e21_V_per_m2": 10.1, "asymmetry": 0.21, "isotope": "33S", "quadrupole_coupling_size_MHz": 16.9, "highest_NQR_line_MHz": 8.51}}}, "ground_state": {"method": "r²SCAN", "program": "dft", "energy_above_hull_meV_per_atom": 81, "magnetic_order": "none"}, "notes_on_the_results": {"notes": ["By Löwdin's projections, Ga's p orbital along the axis of Vzz holds 0.60 electrons, and the two across it 0.55 each on average. These counts move charge from anions to cations, so they compare only between sites with like neighbours, and to about 0.03 electron. In our tests an imbalance of under 0.2 electron followed the gradient poorly."]}, "run_times": {"this_property": ["r²SCAN single point with electric field gradients (10 atoms, 168 k-points): 8 s on 16 vCPUs (AMD EPYC).", "r²SCAN single point (10 atoms, 168 k-points): 12 s on 16 vCPUs (AMD EPYC).", "Together these used 5.3 vCPU-minutes."]}}